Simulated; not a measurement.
{"formula": "Ca2Pd2In", "space_group": "C2/c", "property": "orbital make-up of the electronic states", "method": {"name": "r²SCAN, with Löwdin's projections of the states", "program": "our DFT code", "known_error": "In our tests on 61 crystals, our DFT code and VASP agreed within 0.05 eV on a centre and 1 point on a share nine times in ten, but another choice of orbitals often changes a share by 10 to 60% of itself, and typically moves a centre by 0.1 eV, or by 0.3 for an early metal's d and 0.7 for a metal's p."}, "notes": ["Our DFT code projects the states on free atoms' orbitals, made orthogonal by Löwdin's method, and our own script averages over energy, so counts and shares are approximate.", "A shell's centre is the mean energy of the middle 80% of its filled states, over all its element's atoms, and its marks are the means around their 10% and 90% points. Its count includes its share of the bonds, so a formally empty shell has one too.", "Energies are from the Fermi level, and states are counted down to −12 eV, or −17 for In 5s and In 5p. A shell may have gaps between its marks, so its centre is a mean and needn't be a level. Weight in a distant band can pull a mark far out, and the centre too.", "Densities of states are of both spins, and are converged to about 5%, except beside narrow peaks and in dips. Those at the Fermi level are averaged over about 0.1 eV, so beside a steep edge they take in its tail.", "The rest of the states lies in shells that aren't named, such as most elements' outer s, or in no orbital, as between the atoms. Most metals' empty p shells aren't projected on, so their neighbours' counts and shares take in part of that weight.", "The empty d shell of Ca is projected on for the shares, and not for the counts.", "The d shell of Ca is wide enough to take in part of the neighbours' states, so its weight at the Fermi level can be too high.", "These states are calculated without spin–orbit coupling, which would split In 5p."], "structure": {"cell": {"a": 10.148, "b": 5.73, "c": 8.157, "beta": 104.75}, "sites": [["Ca", "8f", 0.1489, 0.1472, 0.1494], ["Pd", "8f", 0.1338, 0.362, 0.5028], ["In", "4e", 0, 0.6519, 0.25]], "relaxed_in": "r²SCAN", "starting_structure": "a calculated one from the Materials Project"}, "values": {"filled_shells": {"Pd 4d": {"electrons_per_atom": 9.5, "centre_eV": -3.0, "lower_mark_eV": -3.9, "upper_mark_eV": -2.0}, "In 5s": {"electrons_per_atom": 1.5, "centre_eV": -5.61, "lower_mark_eV": -7.0, "upper_mark_eV": -1.3}, "In 5p": {"electrons_per_atom": 2.7, "centre_eV": -2.19, "lower_mark_eV": -4.1, "upper_mark_eV": -0.3}}, "states_at_the_fermi_level_per_eV_per_atom": 0.28, "mean_states_per_eV_per_atom_in_ranges_from_the_fermi_level": {"−1.5 to 0 eV": 0.39, "−0.3 to 0 eV": 0.37, "0 to 0.3 eV": 0.32, "0 to 1.5 eV": 0.5}, "shares_at_the_fermi_level_percent": {"In 5p": 38, "Ca 3d": 25, "Pd 4d": 14, "In 5s": 2, "the rest": 22}, "states_at_the_fermi_level_per_eV_per_atom_of_its_element": {"Ca 3d": 0.18, "Pd 4d": 0.1, "In 5s": 0.027, "In 5p": 0.53}}, "ground_state": {"method": "r²SCAN", "program": "our DFT code", "energy_above_hull_meV_per_atom": 0, "magnetic_order": "none"}, "notes_on_the_results": {"notes": ["Within 1.5 eV of the Fermi level the density of states, per eV and atom and averaged over about 0.1 eV, is highest (0.65) at +0.50 eV. Within 1.5 eV of the Fermi level it is lowest (0.26) at +0.05 eV."]}, "run_times": {"this_property": ["Our DFT code, r²SCAN single point with density of states, 2 runs (10 atoms, 245 k-points, 1,764-point k-mesh for the density of states): 30 to 37 s each on 16 vCPUs (AMD EPYC).", "Of these, the runs added for the analysis of the shells used 8.0 vCPU-minutes.", "Of these, the runs added for the analysis of the Fermi level used 9.9 vCPU-minutes."]}}